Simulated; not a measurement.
{"formula": "MgCr2O4", "space_group": "Cmcm", "property": "the elastic constants, and the bulk, shear and Young's moduli", "method": {"name": "small strains, starting from the crystal as relaxed in vdW-DF3-opt2", "program": "VASP 6.6.1", "run_in": "vdW-DF3-opt2", "as_run": ["VASP strained the relaxed crystal, in vdW-DF3-opt2."], "in_general": "The cell is strained slightly along each independent direction, its atoms are relaxed, and the elastic constants are read from the stresses, in the ground state's own method and magnetic order. The moduli are Hill's means for a dense polycrystal at 0 K. They say how a perfect crystal gives at first, and nothing of when it yields or breaks. Our DFT code, VASP or ABINIT gives the forces and stresses, and our own scripts fit the constants to them. Outside our DFT code they also relax the atoms, and they correct VASP's stress for its cutoff."}, "notes": ["VASP strained the relaxed crystal, in vdW-DF3-opt2."], "values": {"bulk_modulus_in_GPa": 195, "shear_modulus_in_GPa": 101, "Young's_modulus_in_GPa": 258}, "structure": {"cell": {"a": 2.801, "b": 9.547, "c": 9.704}, "sites": [["Mg", "4c", 0, 0.1132, 0.25], ["Cr", "8f", 0, 0.3667, 0.0723], ["O", "4a", 0, 0, 0], ["O", "4c", 0, 0.4603, 0.25], ["O", "8f", 0, 0.2733, 0.6148]], "relaxed_in": "vdW-DF3-opt2", "starting_structure": "a calculated one from the Materials Project"}, "notes_on_the_results": {"notes": ["Elastic constants in GPa (atoms relaxed under strains of about 1%, x along a and y in the plane of a and b, averaged over magnetic domains): C₁₁ = 349, C₁₂ = 118, C₁₃ = 74.5, C₂₂ = 364, C₂₃ = 146, C₃₃ = 372, C₄₄ = 121, C₅₅ = 48.8, C₆₆ = 124.", "A polycrystal, by Hill's mean: bulk modulus 195 GPa, shear modulus 101 GPa, Young's modulus 258 GPa, Poisson's ratio 0.28."]}, "run_times": {"this_calculation": ["The learned potential PET-OMat, finite-difference Hessian to precondition DFT's relaxation, 9 runs (28 atoms): 10 to 18 s each on 4 vCPUs, summing to 2.1 min.", "VASP, vdW-DF3-opt2 relaxation in a fixed cell for the elastic constants, 9 runs (28 atoms, 90 k-points, spin-polarised): from 9.2 min (2 steps) to 29 min (4 steps) on 32 vCPUs, summing to 3.3 h.", "Together these used 105 vCPU-hours."]}}